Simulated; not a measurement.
{"formula": "AlH3", "space_group": "R-3c", "property": "relaxed structure and ground state", "method": {"name": "HSEsol", "program": "dft", "in_general": "The crystal is relaxed with density functional theory in a plane-wave PAW code, using HSEsol, a hybrid of PBEsol with a quarter of exact exchange at short range, with spin. DFT starts from a learned potential's guess (PET-MAD or PET-OMat) where that lies near the starting structure, and from the starting structure too where the guess goes far. A few collinear magnetic orders are tried wherever a moment survives, and the relaxation keeps the starting symmetry unless such an order lowers it. All this is at 0 K, for perfectly ordered crystals, without zero-point energy, spin–orbit coupling, a Hubbard U or long-range dispersion forces. Here r²SCAN relaxes each crystal first and searches its magnetic orders. HSEsol then relaxes it again on a coarser k-mesh, and its energy is corrected to the usual mesh by the change that r²SCAN shows between the two. In HSE06, where we tested it, that leaves an error of about 2 meV per atom in an insulator, and up to 20 in a metal. Where both functionals give a crystal no moments and a gap of over 0.15 eV, and r²SCAN shows that the coarser mesh displaces its structure, that is corrected in the same way.", "caveats": ["HSEsol keeps HSE06's screening length, which HSE06's authors chose partly by its agreement with 13 solids' measured band gaps, and this crystal may have been among them."]}, "structure": {"cell": {"a": 4.341, "c": 11.702}, "sites": [["Al", "6b", 0, 0, 0], ["H", "18e", 0.3539, 0, 0.25]], "relaxed_in": "HSEsol", "starting_structure": "a calculated one from the Materials Project", "before_relaxation": {"space_group": "R-3c", "cell": {"a": 4.407, "c": 11.711}, "sites": [["Al", "6b", 0, 0, 0], ["H", "18e", 0.3674, 0, 0.25]]}}, "values": {"volume_Å3_per_atom": 7.96, "density_g_per_cm3": 1.57, "formation_energy_eV_per_atom": -0.07, "band_gap_eV": 3.62, "least_direct_gap_eV": 3.76, "magnetic_order": "none"}, "notes_on_the_results": {"notes": ["Relaxed AlH₃: space group R-3c, 8 atoms in the primitive cell, 7.96 Å³ per atom, 1.57 g/cm³", "Neighbours: Al has 6 H at 1.71 Å [AlH₆ octahedron]. H has 2 Al at 1.71 Å (136° apart). The shortest Al–Al distance is 3.18 Å.", "Formation energy: −0.070 eV per atom, from fcc Al (space group Fm-3m) and H₂ molecules.", "Magnetism: no moments.", "r²SCAN had relaxed the crystal to 8.34 Å³ per atom.", "Band gap (HSEsol): 3.62 eV, indirect, from a point near k = (0.16, 0.19, 0.88) to Γ. The least direct gap is 3.76 eV, at Γ. On this structure r²SCAN's gap is 3.31 eV, and its least direct gap is 3.44 eV. Here k is in the reciprocal axes of the conventional cell."]}, "run_times": {"this_calculation": ["r²SCAN single point, 4 runs (8 atoms): from 3 s (50 k-points) to 5 s (9×9×9 k-mesh) on 4 vCPUs (AMD EPYC), summing to 17 s.", "r²SCAN relaxation (8 atoms, 5×5×5 k-mesh, 6 steps): 6 s on 4 vCPUs (AMD EPYC).", "HSEsol relaxation (8 atoms, 50 k-points, 5 steps): 41 s on 16 vCPUs (AMD EPYC).", "r²SCAN single point with band energies, 3 runs (8 atoms, 162 k-points): from 3 s (bands at 95 k-points) to 3 s (bands at 30 k-points) on 4 vCPUs (AMD EPYC), summing to 9 s.", "HSEsol single point with band energies (8 atoms, 108 k-points, bands at 1 k-point): 15 s on 16 vCPUs (AMD EPYC).", "Together these used 17 vCPU-minutes."]}}